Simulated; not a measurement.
{"formula": "SrCa7Mn5Ti3O22", "space_group": "P1", "property": "refractive index and optical absorption", "method": {"name": "r²SCAN+U by independent particles, moved to HSE06's gap, without excitons, local fields, phonons or spin–orbit coupling", "program": "dft", "known_error": "We have no test on magnets, and in our tests on 54 other crystals with direct gaps over 1.2 eV, it missed the refractive index measured below the gap by 3% on average."}, "notes": ["HSE06 can hold up moments and open a false gap in a compound that is really a metal, as many with one d electron or a mixed valence are.", "The onsets share the error of HSE06's gap. In our tests on 44 magnetic insulators of 3d metals, HSE06 missed the measured gap, mostly an edge of absorption, by 0.7 eV on average, and was usually too wide.", "Coordinates of k are in the reciprocal axes of the conventional cell.", "The remaining notes are on the crystal's structure and ground state.", "In our tests on oxides, the gap in r²SCAN with a U missed measured ones by 0.5 eV on average, and was about as often too wide as too narrow.", "r²SCAN+U can choose the wrong magnetic order, or give one to a crystal that really has none."], "caution": "Some of these results are doubtful; see the notes after them.", "values": {"refractive_index_at_long_wavelengths": 2.26, "electronic_permittivity": 5.1, "refractive_index_at_589_nm": 2.49, "refractive_index_at_589_nm_by_polarisation": {"at 39° from a": 2.39, "at 40° from c": 2.47, "at 13° from b": 2.61}, "birefringence_at_long_wavelengths": 0.054, "birefringence_at_589_nm": 0.216, "abbe_number": null, "onset_of_direct_absorption_at_1_per_μm_eV": 1.85, "onset_above_band_gap_eV": 0.32, "onset_of_direct_absorption_at_10_per_μm_eV": 2.77, "direct_absorption_at_589_nm_per_μm": 4.3, "efficiency_of_an_ideal_solar_cell_0.5_μm_thick_by_direct_absorption_percent": 20.8}, "structure": {"cell": {"a": 7.619, "b": 7.714, "c": 7.616, "alpha": 89.3, "beta": 89.56, "gamma": 89.99}, "sites": [["Sr", "1a", -0.0004, -0.0119, -0.0072], ["Ca", "1a", 0.0095, 0.9478, 0.5035], ["Ca", "1a", 0.5098, 0.4701, 0.9501], ["Ca", "1a", 0.5206, 0.498, 0.478], ["Ca", "1a", 0.5193, 0.9777, 0.4582], ["Ca", "1a", 0.519, 0.9743, 0.9768], ["Ca", "1a", 0.9714, 0.4613, 0.9707], ["Ca", "1a", 0.9836, 0.4415, 0.5077], ["Mn", "1a", 0.2685, 0.1972, 0.7303], ["Mn", "1a", 0.7537, 0.217, 0.7284], ["Mn", "1a", 0.7569, 0.7128, 0.7325], ["Mn", "1a", 0.7561, 0.2301, 0.2375], ["Mn", "1a", 0.7625, 0.7364, 0.2338], ["Ti", "1a", 0.2516, 0.6914, 0.2327], ["Ti", "1a", 0.2569, 0.2401, 0.2459], ["Ti", "1a", 0.2622, 0.7122, 0.7316], ["O", "1a", 0.0038, 0.6853, 0.6978], ["O", "1a", 0.0043, 0.231, 0.2002], ["O", "1a", 0.0094, 0.2352, 0.7545], ["O", "1a", 0.0433, 0.8064, 0.2515], ["O", "1a", 0.2245, 0.9485, 0.7663], ["O", "1a", 0.2261, 0.6351, 0.9908], ["O", "1a", 0.2313, 0.4675, 0.3159], ["O", "1a", 0.2438, 0.1135, 0.4458], ["O", "1a", 0.3022, 0.7398, 0.4922], ["O", "1a", 0.2993, 0.1775, 0.0176], ["O", "1a", 0.3063, 0.4392, 0.7036], ["O", "1a", 0.4807, 0.7554, 0.1975], ["O", "1a", 0.5127, 0.7386, 0.779], ["O", "1a", 0.5146, 0.2601, 0.2812], ["O", "1a", 0.5207, 0.1403, 0.7134], ["O", "1a", 0.7212, 0.4642, 0.703], ["O", "1a", 0.7258, 0.2491, 0.9836], ["O", "1a", 0.7326, 0.7638, 0.4854], ["O", "1a", 0.7283, 0.9908, 0.2042], ["O", "1a", 0.7825, 0.4853, 0.268], ["O", "1a", 0.7934, 0.7149, 0.9833], ["O", "1a", 0.7999, 0.1782, 0.4849]], "relaxed_in": "r²SCAN+U (U = 1.7 eV on Mn and 1.4 eV on Ti)", "starting_structure": "a calculated one from the Alexandria database"}, "ground_state": {"method": "r²SCAN+U", "program": "dft", "energy_above_hull_meV_per_atom": 94, "magnetic_order": "ferrimagnetic"}, "notes_on_the_results": {"notes": ["Every transition is moved up by 1.09 eV, which makes the least direct gap 1.73 eV, as in HSE06. The band gap in HSE06 is 1.53 eV, and without phonons nothing is absorbed between the two.", "The transition across r²SCAN+U's least direct gap, at the zone-boundary point k = (0.5, 0, 0), is forbidden or nearly so: its Kane energy 2|p|²/m is under 0.01 eV. No transition at that point up to 3.0 eV higher has a mean Kane energy of 1 eV.", "Some polarisation reaches 1 per μm at 1.82 eV, and at 1.94 eV all of them do, a spread of 0.12 eV. The first polarisation lies at 5° from b and the last at 40° from a, 89° apart.", "Up to 9 eV, the mean ε₂, smoothed by 0.1 eV, has peaks of 2.0 at 3.0 eV and 5.3 at 6.0 eV.", "Light of 589 nm lies above the direct gap, so the index there is the real part of a complex one, which we haven't tested and which can change fast with the wavelength. The mean index doesn't rise from 656 nm to 486, where it is 2.51 and 2.45, so it has no Abbe number.", "Sunlight (AM1.5G) offers 28.1 mA/cm² above the band gap of 1.53 eV, of which a film 500 nm thick on a mirror, with no reflection at its front, absorbs 18.5 by direct transitions. With only the radiative loss of a perfect absorber with that gap, a film's efficiency would be 20.8%. That is as uncertain as the absorption near the edge.", "The shift exceeds the gap that it corrects, so the strength of the absorption near the edge is uncertain. Where that absorption is strong, the index is uncertain too, even at long wavelengths. In a magnet one shift for all transitions is crude, and those within an ion's own shell, which colour many such crystals, are missing.", "The remaining notes are on the crystal's structure and ground state.", "Against the structure on which the magnetic orders were first compared, the lowest one's relaxation strains the crystal by up to 1.3% and shifts atoms by up to 0.09 Å."]}, "run_times": {"this_property": ["HSE06 single point (38 atoms, 16 k-points, spin-polarised): 95 s on 16 vCPUs (AMD EPYC).", "r²SCAN+U single point with independent-particle optics (38 atoms, 96 k-points, 48-point k-mesh for the optics, 349 bands, k·p interpolation between the k-points, spin-polarised): 6.0 min on 16 vCPUs (AMD EPYC).", "r²SCAN+U single point with independent-particle optics (38 atoms, 96 k-points, 1 k-point for the optics, 127 empty bands, spin-polarised): 5.5 min on 16 vCPUs (AMD EPYC).", "Together these used 3.5 vCPU-hours."]}}